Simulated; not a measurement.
{"formula": "Ca2Pd5Zn2Ga", "space_group": "P4/mbm", "property": "orbital make-up of the electronic states", "method": {"name": "r²SCAN, with Löwdin's projections of the states", "program": "our DFT code", "known_error": "In our tests on 61 crystals, our DFT code and VASP agreed within 0.05 eV on a centre and 1 point on a share nine times in ten, but another choice of orbitals often changes a share by 10 to 60% of itself, and typically moves a centre by 0.1 eV, or by 0.3 for an early metal's d and 0.7 for a metal's p."}, "notes": ["Our DFT code projects the states on free atoms' orbitals, made orthogonal by Löwdin's method, and our own script averages over energy, so counts and shares are approximate.", "A shell's centre is the mean energy of the middle 80% of its filled states, over all its element's atoms, and its marks are the means around their 10% and 90% points. Its count includes its share of the bonds, so a formally empty shell has one too.", "In our tests against measurement (in arXiv:1505.05245 and arXiv:2007.11150), r²SCAN put the d states of Zn and Cd 1.6 to 3.2 eV too high.", "Energies are from the Fermi level, and states are counted down to −12 eV, or −17 for Zn 3d, Ga 4s and Ga 4p. A shell may have gaps between its marks, so its centre is a mean and needn't be a level. Weight in a distant band can pull a mark far out, and the centre too.", "Densities of states are of both spins, and are converged to about 5%, except beside narrow peaks and in dips. Those at the Fermi level are averaged over about 0.1 eV, so beside a steep edge they take in its tail.", "The rest of the states lies in shells that aren't named, such as most elements' outer s, or in no orbital, as between the atoms. Most metals' empty p shells aren't projected on, so their neighbours' counts and shares take in part of that weight.", "The empty d shell of Ca is projected on for the shares, and not for the counts.", "The d shell of Ca is wide enough to take in part of the neighbours' states, so its weight at the Fermi level can be too high."], "values": {"filled_shells": {"Pd 4d": {"electrons_per_atom": 9.5, "centre_eV": -3.04, "lower_mark_eV": -4.5, "upper_mark_eV": -1.8}, "Zn 3d": {"electrons_per_atom": 10.0, "centre_eV": -7.48, "lower_mark_eV": -7.6, "upper_mark_eV": -6.9}, "Ga 4s": {"electrons_per_atom": 1.3, "centre_eV": -6.5, "lower_mark_eV": -8.2, "upper_mark_eV": -1.8}, "Ga 4p": {"electrons_per_atom": 2.5, "centre_eV": -2.7, "lower_mark_eV": -5.3, "upper_mark_eV": -0.3}}, "states_at_the_fermi_level_per_eV_per_atom": 0.3, "mean_states_per_eV_per_atom_in_ranges_from_the_fermi_level": {"−1.5 to 0 eV": 0.35, "−0.3 to 0 eV": 0.38, "0 to 0.3 eV": 0.24, "0 to 1.5 eV": 0.35}, "shares_at_the_fermi_level_percent": {"Pd 4d": 26, "Ga 4p": 21, "Ca 3d": 14, "Ga 4s": 3, "the rest": 36}, "states_at_the_fermi_level_per_eV_per_atom_of_its_element": {"Ca 3d": 0.22, "Pd 4d": 0.16, "Zn 3d": 0.006, "Ga 4s": 0.085, "Ga 4p": 0.63}}, "structure": {"cell": {"a": 9.778, "c": 3.573}, "sites": [["Ca", "4g", 0.1737, 0.6737, 0], ["Pd", "2c", 0, 0.5, 0.5], ["Pd", "8j", 0.0639, 0.1981, 0.5], ["Zn", "4g", 0.3739, 0.8739, 0], ["Ga", "2a", 0, 0, 0]], "relaxed_in": "r²SCAN", "starting_structure": "a calculated one from the Alexandria database"}, "ground_state": {"method": "r²SCAN", "program": "our DFT code", "energy_above_hull_meV_per_atom": 59, "magnetic_order": "none"}, "notes_on_the_results": {"notes": ["Within 1.5 eV of the Fermi level the density of states, per eV and atom and averaged over about 0.1 eV, is highest (0.54) at +1.35 eV. Within 1.5 eV of the Fermi level it is lowest (0.19) at +0.55 eV."]}, "run_times": {"this_property": ["Our DFT code, r²SCAN single point with density of states, 2 runs (20 atoms, 160 k-points, 882-point k-mesh for the density of states): 86 to 92 s each on 16 vCPUs (Intel Xeon).", "Of these, the runs added for the analysis of the shells (methods run: r²SCAN) used 25 vCPU-minutes.", "Of these, the runs added for the analysis of the Fermi level (methods run: r²SCAN) used 23 vCPU-minutes.", "A calculation may also rest on runs that weren't added for it."]}}